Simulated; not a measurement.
{"material": "amorphous Ge₂₁Sb₁₈Te₆₁", "family": "selector and phase-change alloys", "design": {"base": "Te", "second": "Ge", "second_percent": 21, "third": "Sb", "third_percent": 18, "fourth": null, "fourth_percent": 0}, "nominal_atomic_percent": {"Ge": 21.0, "Sb": 18.0, "Te": 61.0}, "method": "One cell of this glass, which learned potentials quenched from the melt and DFT then relaxed. One cell's values scatter about the glass's. The melts were cooled under a load, which was chosen to bring six trial glasses near their measured densities. So fast a quench leaves more disorder than a real glass has, and the composition may really crystallise or unmix. VASP then calculated the cells in r²SCAN+rVV10 at one k-point, without spin. A cell counts as relaxed if no force is over 0.15 eV/Å. A learned potential proposes how the ions follow a strain or a field, and directions in which it slides are pinned. That can leave one cell's modulus a fifth too high. The moduli are Voigt's averages, an upper bound. Neighbours are counted within 0.4 Å of the sum of their covalent radii but not across four-membered rings, and their means are over the atoms. The mean bond length averages each kind of bond's median. The formation energy is from the elements' crystals and molecules, whose runs had their own cutoff and k-meshes, with no correction. The electrons' responses are plain r²SCAN's. The spectrum is of independent electrons on a finer mesh, with the empty bands raised by HSE06's shift. Tauc's line is fitted where α is 100,000 to 400,000 per cm. The index is at 1550 nm, from that spectrum alone. The index leaves out the defects' absorption, below the Tauc gap or under 0.25 eV in r²SCAN. A nearly gapless cell's index can be a fifth from the others'.", "check_against_measurements": {"summary": "Against measurements on chalcogenide films and glasses, this method's mean error, and its root-mean-square error in a change, were: density 3% low and 4% (32 cases, and 1 with no value); Young's modulus 14% low and 20% (32 cases); index 7% high and 11% (18 cases); dielectric constant κ 4% high and 24% (8 cases, and 2 with no value); Tauc gap 22% low and 29% (27 cases). Over amorphous materials of all sorts, they were 1% high and 2% for 50 bond lengths, and 1% high and 13% for 53 coordination numbers. Between like materials the Tauc gap did no better than predicting no change. There were too few cases to judge dielectric constant κ. No formation energy or thermal conductivity was compared.", "properties": {"density": {"bar": "met", "least_change_taken_as_resolved": "10%"}, "Young's modulus": {"bar": "missed, with an error in a change of 20%, against a bar of 13% and 44% for predicting no change", "least_change_taken_as_resolved": "22%"}, "refractive index": {"bar": "missed, with an error in a change of 11%, against a bar of 3.5% and 22% for predicting no change", "least_change_taken_as_resolved": "13%"}, "mean bond length": {"bar": "missed, with an error in a change of 2.7% among films, against a bar of 2% and 22% for predicting no change", "least_change_taken_as_resolved": "4%"}, "mean coordination number": {"bar": "missed, with an error in a change of 13% (15% among films), against a bar of 10% and 69% for predicting no change", "least_change_taken_as_resolved": "17%"}}, "failed": {"Tauc gap, between like materials": "an error in a change of 29%, against a bar of 9% and 24% for predicting no change"}}, "atoms_in_the_cell": {"Ge": 21, "Sb": 18, "Te": 61}, "density_g_per_cm3": 5.763, "youngs_modulus_gpa": 25.818, "mean_coordination": 2.68, "mean_bond_length_angstrom": 2.806, "formation_energy_ev_per_atom": 0.03, "bulk_modulus_gpa": 20.428, "shear_modulus_gpa": 10.012, "failures": [], "structure_from_the_learned_potential": {"cubic_cell_side_angstrom": 14.771, "positions_angstrom": {"Ge": [[1.416, 3.706, 7.396], [10.569, 2.336, 14.326], [2.931, 2.583, 4.844], [0.071, 6.21, 9.858], [12.861, 7.725, 9.466], [10.654, 0.618, 4.384], [9.363, 8.101, 3.318], [4.479, 1.995, 1.173], [6.355, 8.838, 1.391], [6.05, 8.891, 9.507], [6.669, 1.793, 4.629], [13.228, 4.961, 1.798], [0.568, 13.241, 4.066], [13.397, 9.781, 8.065], [5.229, 12.272, 3.419], [14.561, 11.853, 0.533], [4.755, 2.211, 8.117], [7.662, 12.938, 5.19], [8.485, 0.709, 8.507], [12.681, 14.374, 9.365], [13.359, 9.112, 3.145]], "Sb": [[5.145, 5.598, 2.914], [10.037, 13.46, 11.882], [11.575, 11.365, 5.003], [1.402, 6.181, 4.116], [10.854, 12.196, 0.775], [1.597, 12.852, 8.575], [13.74, 0.941, 1.377], [12.488, 5.677, 12.306], [12.061, 3.105, 7.613], [2.371, 3.646, 11.836], [3.451, 13.576, 13.513], [9.322, 4.665, 3.702], [1.779, 10.053, 5.715], [9.954, 4.96, 10.98], [5.951, 5.778, 10.799], [6.336, 1.719, 12.065], [13.966, 11.288, 11.601], [4.498, 13.054, 9.425]], "Te": [[14.118, 12.05, 6.461], [8.341, 7.086, 11.969], [2.652, 4.261, 2.378], [12.585, 13.551, 3.037], [8.561, 9.503, 10.034], [1.016, 10.133, 9.622], [4.77, 11.662, 11.849], [5.087, 10.636, 7.838], [3.829, 11.517, 1.146], [5.806, 14.76, 14.659], [10.98, 6.225, 8.466], [9.358, 0.035, 14.382], [3.477, 4.433, 9.338], [0.095, 1.734, 3.975], [1.499, 14.305, 1.512], [0.261, 7.333, 1.84], [3.268, 12.496, 5.31], [14.448, 3.586, 9.503], [4.36, 0.65, 3.586], [4.806, 4.004, 13.305], [1.322, 6.384, 12.144], [3.663, 7.946, 4.746], [6.36, 6.737, 8.144], [11.076, 1.452, 10.349], [1.328, 10.741, 13.468], [12.551, 9.83, 0.684], [2.236, 1.046, 7.3], [14.252, 7.742, 6.33], [13.745, 3.971, 5.279], [7.255, 2.995, 9.476], [9.416, 2.926, 5.949], [8.658, 3.825, 13.489], [12.824, 2.556, 12.84], [10.112, 13.473, 6.378], [7.588, 13.811, 10.457], [7.76, 6.802, 4.909], [1.687, 6.813, 7.842], [8.56, 7.547, 0.904], [11.231, 2.666, 2.048], [4.486, 7.237, 0.655], [12.868, 13.391, 13.787], [12.154, 8.62, 11.79], [9.369, 11.021, 13.269], [5.125, 3.909, 5.973], [0.843, 10.703, 3.077], [8.364, 14.596, 3.126], [6.43, 11.081, 0.1], [6.358, 14.767, 6.858], [11.632, 11.992, 9.507], [13.236, 0.534, 7.005], [9.141, 10.727, 3.283], [11.492, 6.642, 3.836], [4.57, 8.186, 11.506], [0.21, 14.127, 10.759], [5.984, 9.662, 3.934], [11.57, 6.145, 0.094], [3.739, 0.775, 11.146], [6.73, 3.408, 1.944], [0.01, 3.473, 14.756], [8.217, 10.408, 7.3], [10.766, 9.224, 6.729]]}}, "structure_relaxed_by_dft": {"cubic_cell_side_angstrom": 14.909, "positions_angstrom": {"Ge": [[1.733, 3.95, 7.597], [10.675, 2.464, 14.455], [3.119, 2.718, 4.964], [0.107, 6.382, 9.805], [13.005, 7.87, 9.585], [10.62, 0.524, 4.364], [9.378, 7.95, 3.441], [4.473, 1.849, 1.255], [6.387, 8.841, 1.296], [6.252, 8.855, 9.81], [6.824, 1.651, 4.634], [13.442, 5.011, 1.715], [0.554, 13.375, 4.139], [13.158, 9.398, 7.59], [5.348, 12.298, 3.384], [14.226, 12.106, 0.656], [4.889, 2.924, 8.199], [7.621, 13.002, 5.158], [8.403, 0.557, 8.543], [12.764, 14.639, 9.402], [13.524, 9.094, 3.068]], "Sb": [[5.417, 5.621, 2.58], [10.114, 13.708, 11.78], [11.555, 11.378, 5.014], [1.551, 6.257, 3.971], [10.605, 12.833, 0.594], [1.494, 12.975, 8.823], [13.968, 0.961, 1.472], [12.759, 5.604, 12.443], [12.297, 3.092, 7.491], [2.234, 3.795, 11.919], [3.231, 13.395, 13.862], [9.395, 4.575, 3.773], [1.873, 10.055, 5.653], [10.185, 5.08, 11.137], [6.615, 5.96, 11.47], [6.12, 1.518, 12.432], [14.07, 11.414, 11.685], [4.269, 13.425, 9.712]], "Te": [[13.944, 11.752, 6.682], [8.986, 7.536, 12.14], [2.908, 4.267, 2.399], [12.852, 13.643, 3.075], [8.774, 9.62, 10.095], [1.12, 10.38, 9.847], [4.594, 11.753, 11.963], [5.025, 10.527, 8.205], [3.914, 11.352, 1.104], [5.687, 14.677, 14.813], [11.192, 6.323, 8.594], [9.224, 0.3, 14.318], [3.586, 4.82, 9.55], [0.353, 1.86, 3.91], [1.564, 14.344, 1.722], [0.341, 7.405, 1.693], [3.532, 12.371, 5.437], [14.63, 3.76, 9.449], [4.429, 0.619, 3.702], [4.627, 3.909, 13.497], [1.421, 6.582, 12.06], [3.722, 7.975, 4.763], [6.8, 6.565, 8.676], [11.158, 1.634, 10.29], [1.019, 10.915, 13.816], [12.386, 10.113, 0.822], [2.897, 1.303, 7.682], [14.436, 7.591, 6.089], [13.772, 3.904, 5.09], [7.122, 2.793, 9.536], [9.578, 2.763, 6.0], [8.785, 4.007, 13.585], [12.939, 2.626, 12.89], [10.066, 13.475, 6.341], [7.549, 13.853, 10.591], [7.945, 6.651, 5.208], [1.703, 7.095, 7.814], [8.378, 7.172, 1.119], [11.446, 2.662, 2.039], [4.392, 7.363, 0.563], [12.818, 13.702, 13.906], [12.48, 8.841, 11.92], [9.524, 11.324, 13.325], [5.366, 4.108, 5.938], [0.841, 10.805, 3.118], [8.331, 14.77, 3.044], [6.558, 11.114, 0.032], [6.387, 14.835, 6.805], [11.569, 12.317, 9.57], [13.493, 0.522, 7.032], [9.022, 10.574, 3.301], [11.602, 6.57, 3.772], [5.014, 8.222, 11.996], [0.096, 14.428, 10.865], [6.248, 9.662, 3.892], [11.76, 6.235, 0.031], [3.538, 0.722, 11.501], [6.786, 3.276, 1.741], [0.1, 3.454, 14.801], [7.657, 10.859, 7.355], [10.697, 9.261, 6.704]]}}, "run_times": ["melt and quench on a learned NEP in LAMMPS, and an anneal on PET-MAD-S 1.6, 6 runs (100 atoms): 879 to 1,280 s each on 4 vCPUs (AMD EPYC).", "r²SCAN+rVV10 relaxation in VASP, 6 runs (100 atoms): 520 to 2,395 s each on 16 vCPUs (AMD EPYC, Intel Xeon).", "r²SCAN response to a field in VASP, with no result: 75 s on 16 vCPUs (Intel Xeon).", "r²SCAN+rVV10 elastic constants in VASP, 6 runs (100 atoms): 768 to 2,242 s each on 16 vCPUs (AMD EPYC, Intel Xeon).", "HSE06 levels in VASP, 4 runs (100 atoms): 217 to 316 s each on 16 vCPUs (AMD EPYC, Intel Xeon).", "r²SCAN optical spectrum in VASP, 4 runs (100 atoms): 550 to 884 s each on 16 vCPUs (AMD EPYC, Intel Xeon).", "r²SCAN response to a field in VASP, 3 runs (100 atoms): 2,310 to 11,869 s each on 16 vCPUs (AMD EPYC, Intel Xeon).", "r²SCAN+rVV10 force constants in VASP, 3 runs (100 atoms): 641 to 854 s each on 16 vCPUs (AMD EPYC, Intel Xeon)."]}